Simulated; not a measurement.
{"formula": "FeSO3", "space_group": "R-3", "property": "phonon spectrum", "method": {"name": "harmonic phonons by finite displacements in r²SCAN+U", "program": "The DFT code for the forces and phonopy 4.13 for the interpolation, with our own scripts for the force constants and sums", "known_error": "In our tests of r²SCAN on magnetic insulators, mostly with a U, the highest optical frequency at Γ, without any longitudinal shift, was typically 1% from the measured one and at worst 35% (17 crystals), and the entropy, which lacks the spins' part, up to 22% too low (4)."}, "notes": ["The force constants are from frozen waves at 4 distinct wavevectors, on a superlattice that is at least 15 Å across.", "The LO–TO splitting is from Born charges and ε∞ found by perturbation theory with PBEsol+U, on the crystal as relaxed in PBEsol+U, with a U of 3.5 eV on Fe, so the longitudinal modes and the highest frequency are less sure than the rest.", "The optical frequencies at Γ are without the shift of the longitudinal modes.", "The sums over the modes are given whether or not the crystal survives to each temperature, and leave out anharmonicity, thermal expansion and the spins' part.", "An instability between the calculated wavevectors could be missed, as could a weak one to a uniform strain.", "The Debye temperature is that of a Debye spectrum with the same mean frequency, and can lie far from the usual one, which rests on the sound waves.", "The dispersion's lines are in the reciprocal axes of the conventional cell, and run from Γ up to the wave that doubles the primitive cell. A point with * is interpolated, which is least sure for the lowest branches, and can make a real mode imaginary. At ζ = 0 the longitudinal modes have their shift for that direction.", "Wavevectors q are in the reciprocal axes of the conventional cell. After ≡ comes the shortest equivalent one.", "The remaining notes are on the crystal's structure and ground state.", "In our tests on oxides, the gap in r²SCAN with a U missed measured ones by 0.5 eV on average, and was about as often too wide as too narrow.", "r²SCAN+U can choose the wrong magnetic order, or give one to a crystal that really has none."], "caution": "The crystal's structure or ground state is in some doubt; see the notes after the results.", "structure": {"cell": {"a": 12.799, "c": 7.811}, "sites": [["Fe", "18f", 0.0481, 0.2729, 0.0869], ["S", "18f", 0.0122, 0.1696, 0.6943], ["O", "18f", 0.017, 0.7328, 0.3674], ["O", "18f", 0.0377, 0.856, 0.1201], ["O", "18f", 0.0903, 0.8507, 0.7222]], "relaxed_in": "r²SCAN+U (U = 2.5 eV on Fe)", "starting_structure": "a measured one from the Crystallography Open Database"}, "values": {"has_imaginary_modes": false, "highest_frequency_cm-1": 992, "optical_frequencies_at_gamma_cm-1": [75, 110, 110, 111, 111, 122, 122, 126, 130, 135, 143, 148, 148, 156, 165, 165, 166, 170, 170, 182, 182, 186, 186, 195, 201, 218, 218, 221, 228, 228, 231, 234, 234, 237, 249, 250, 250, 256, 256, 262, 282, 282, 284, 286, 286, 293, 317, 317, 327, 345, 345, 439, 445, 470, 470, 473, 473, 532, 540, 540, 542, 542, 547, 630, 630, 631, 633, 633, 639, 808, 831, 831, 839, 839, 867, 886, 902, 902, 911, 911, 934, 951, 951, 959, 959, 961, 981], "highest_longitudinal_frequency_at_gamma_cm-1": 986, "frequencies_at_zone_boundary_cm-1": {"q = (0, 1/2, 1) ≡ (1/2, 1/2, 0)": [50, 72, 78, 88, 100, 105, 106, 116, 119, 119, 126, 130, 134, 136, 138, 147, 149, 153, 158, 163, 176, 179, 183, 188, 193, 196, 199, 202, 202, 211, 216, 219, 222, 230, 232, 232, 232, 237, 247, 248, 252, 260, 274, 281, 282, 286, 290, 298, 316, 320, 325, 331, 342, 357, 443, 445, 468, 470, 475, 476, 532, 537, 538, 544, 546, 549, 629, 630, 631, 636, 638, 638, 822, 828, 840, 845, 863, 865, 880, 891, 913, 918, 923, 929, 951, 956, 957, 975, 983, 992], "q = (1/2, 0, 1/2)": [60, 72, 77, 92, 100, 110, 110, 115, 125, 125, 126, 128, 130, 132, 140, 143, 148, 152, 163, 163, 167, 173, 181, 188, 191, 194, 201, 202, 206, 207, 212, 220, 223, 229, 235, 236, 238, 239, 243, 244, 252, 260, 275, 283, 290, 291, 301, 301, 308, 313, 326, 328, 342, 352, 453, 453, 455, 457, 477, 481, 533, 535, 540, 544, 546, 551, 625, 628, 631, 636, 636, 640, 822, 834, 846, 849, 864, 870, 878, 889, 911, 914, 925, 930, 946, 951, 965, 976, 978, 982], "q = (0, 0, 3/2) ≡ (0, 1, 1/2)": [73, 73, 75, 84, 84, 92, 99, 99, 108, 110, 116, 116, 139, 139, 155, 158, 158, 166, 166, 170, 170, 174, 182, 183, 195, 195, 198, 209, 209, 209, 209, 224, 232, 232, 235, 235, 241, 241, 246, 246, 251, 257, 274, 274, 293, 295, 295, 296, 305, 305, 308, 308, 322, 380, 453, 453, 455, 455, 474, 485, 536, 539, 542, 542, 545, 545, 629, 633, 633, 635, 635, 641, 815, 815, 842, 852, 853, 853, 903, 903, 903, 916, 926, 926, 952, 967, 968, 968, 975, 975]}, "dispersion_cm-1": {"(ζ, 0, 0)": {"ζ = 0": [0, 0, 0, 75, 110, 110, 111, 112, 122, 122, 126, 130, 135, 143, 148, 148, 156, 165, 165, 166, 170, 176, 182, 182, 186, 195, 198, 201, 218, 218, 221, 228, 230, 231, 234, 234, 237, 249, 250, 256, 256, 257, 262, 282, 284, 286, 286, 293, 313, 317, 326, 327, 345, 345, 439, 445, 470, 473, 473, 474, 532, 540, 540, 543, 546, 547, 630, 631, 633, 633, 633, 639, 808, 831, 831, 839, 867, 886, 902, 902, 904, 911, 930, 933, 951, 951, 959, 961, 981, 986], "ζ = 3/4*": [58, 69, 79, 90, 94, 103, 106, 110, 114, 122, 127, 131, 135, 138, 140, 144, 152, 153, 158, 165, 173, 181, 182, 188, 191, 196, 199, 204, 208, 211, 215, 216, 222, 228, 230, 233, 235, 239, 242, 248, 257, 261, 271, 273, 284, 286, 287, 308, 315, 317, 327, 330, 338, 359, 443, 445, 468, 471, 473, 477, 532, 537, 538, 545, 546, 547, 628, 630, 633, 636, 636, 639, 822, 826, 843, 850, 852, 868, 882, 894, 903, 922, 929, 930, 951, 951, 958, 975, 984, 990], "ζ = 3/2": [50, 72, 78, 88, 100, 105, 106, 116, 119, 119, 126, 130, 134, 136, 138, 147, 149, 153, 158, 163, 176, 179, 183, 188, 193, 196, 199, 202, 202, 211, 216, 219, 222, 230, 232, 232, 232, 237, 247, 248, 252, 260, 274, 281, 282, 286, 290, 298, 316, 320, 325, 331, 342, 357, 443, 445, 468, 470, 475, 476, 532, 537, 538, 544, 546, 549, 629, 630, 631, 636, 638, 638, 822, 828, 840, 845, 863, 865, 880, 891, 913, 918, 923, 929, 951, 956, 957, 975, 983, 992]}, "(ζ, ζ, 0)": {"ζ = 0": [0, 0, 0, 75, 110, 110, 111, 112, 122, 122, 126, 130, 135, 143, 148, 148, 156, 165, 165, 166, 170, 176, 182, 182, 186, 195, 198, 201, 218, 218, 221, 228, 230, 231, 234, 234, 237, 249, 250, 256, 256, 257, 262, 282, 284, 286, 286, 293, 313, 317, 326, 327, 345, 345, 439, 445, 470, 473, 473, 474, 532, 540, 540, 543, 546, 547, 630, 631, 633, 633, 633, 639, 808, 831, 831, 839, 867, 886, 902, 902, 904, 911, 930, 933, 951, 951, 959, 961, 981, 986], "ζ = 1/3*": [40, 56, 81, 87, 94, 103, 111, 115, 118, 123, 128, 130, 135, 136, 143, 144, 148, 151, 161, 165, 174, 178, 182, 190, 192, 196, 197, 203, 207, 212, 214, 221, 225, 231, 232, 234, 235, 238, 241, 251, 254, 266, 273, 278, 282, 286, 290, 297, 317, 320, 324, 327, 343, 354, 442, 445, 468, 471, 474, 476, 532, 537, 538, 545, 546, 548, 629, 631, 632, 635, 636, 639, 818, 829, 834, 852, 857, 876, 880, 895, 910, 918, 923, 931, 950, 953, 959, 976, 980, 991], "ζ = 1/2": [50, 72, 78, 88, 100, 105, 106, 116, 119, 119, 126, 130, 134, 136, 138, 147, 149, 153, 158, 163, 176, 179, 183, 188, 193, 196, 199, 202, 202, 211, 216, 219, 222, 230, 232, 232, 232, 237, 247, 248, 252, 260, 274, 281, 282, 286, 290, 298, 316, 320, 325, 331, 342, 357, 443, 445, 468, 470, 475, 476, 532, 537, 538, 544, 546, 549, 629, 630, 631, 636, 638, 638, 822, 828, 840, 845, 863, 865, 880, 891, 913, 918, 923, 929, 951, 956, 957, 975, 983, 992]}, "(0, 0, ζ)": {"ζ = 0": [0, 0, 0, 75, 110, 110, 111, 111, 122, 122, 126, 133, 135, 145, 148, 148, 156, 165, 165, 170, 170, 173, 182, 182, 186, 186, 195, 215, 218, 218, 221, 228, 228, 231, 234, 234, 249, 250, 250, 255, 256, 256, 262, 282, 282, 286, 286, 293, 307, 317, 317, 335, 345, 345, 444, 445, 470, 470, 473, 473, 532, 540, 540, 543, 543, 549, 630, 630, 633, 633, 636, 639, 831, 831, 839, 839, 867, 886, 897, 902, 902, 911, 911, 934, 951, 951, 959, 959, 981, 986], "ζ = 3/4*": [73, 73, 93, 93, 95, 106, 106, 108, 124, 124, 125, 129, 134, 134, 137, 147, 147, 156, 160, 160, 166, 181, 183, 183, 195, 198, 198, 201, 201, 204, 217, 217, 219, 230, 230, 230, 240, 240, 243, 248, 249, 249, 271, 271, 293, 293, 297, 311, 316, 316, 335, 340, 340, 343, 448, 448, 460, 468, 477, 477, 534, 535, 535, 545, 550, 550, 626, 626, 632, 637, 637, 639, 826, 841, 841, 858, 858, 864, 877, 877, 902, 924, 924, 936, 949, 949, 965, 978, 983, 983], "ζ = 3/2": [73, 73, 75, 84, 84, 92, 99, 99, 108, 110, 116, 116, 139, 139, 155, 158, 158, 166, 166, 170, 170, 174, 182, 183, 195, 195, 198, 209, 209, 209, 209, 224, 232, 232, 235, 235, 241, 241, 246, 246, 251, 257, 274, 274, 293, 295, 295, 296, 305, 305, 308, 308, 322, 380, 453, 453, 455, 455, 474, 485, 536, 539, 542, 542, 545, 545, 629, 633, 633, 635, 635, 641, 815, 815, 842, 852, 853, 853, 903, 903, 903, 916, 926, 926, 952, 967, 968, 968, 975, 975]}}, "density_of_states": {"bin_width_cm-1": 50, "percent_of_modes": [1, 5, 12, 12, 15, 8, 7, 1, 2, 5, 7, 0, 7, 0, 0, 0, 4, 5, 5, 6]}, "mean_frequency_cm-1": 411, "mean_frequency_by_element_cm-1": {"Fe": 182, "S": 500, "O": 458}, "debye_temperature_of_the_mean_frequency_K": 788, "widest_gap_cm-1": 167, "branch_groups": [{"branches": 54, "range_cm-1": [0, 380], "kinetic_energy_percent": {"O": 51, "Fe": 33, "S": 16}}, {"branches": 6, "range_cm-1": [439, 485], "kinetic_energy_percent": {"O": 85, "S": 14}}, {"branches": 6, "range_cm-1": [532, 551], "kinetic_energy_percent": {"O": 88, "S": 10}}, {"branches": 6, "range_cm-1": [625, 641], "kinetic_energy_percent": {"O": 69, "S": 30}}, {"branches": 12, "range_cm-1": [808, 937], "kinetic_energy_percent": {"O": 64, "S": 36}}, {"branches": 6, "range_cm-1": [946, 992], "kinetic_energy_percent": {"O": 70, "S": 30}}], "zero_point_energy_meV_per_atom": 76.4, "vibrational_free_energy_meV_per_atom": {"50 K": 76, "100 K": 75, "200 K": 65, "298 K": 49, "600 K": -35, "1000 K": -200}, "vibrational_entropy_J_per_K_mol_atoms": {"50 K": 1.2, "100 K": 4.9, "200 K": 12.8, "298 K": 19.2, "600 K": 33.4, "1000 K": 45.3}, "isochoric_heat_capacity_J_per_K_mol_atoms": {"50 K": 2.9, "100 K": 8.2, "200 K": 14.4, "298 K": 17.9, "600 K": 22.4, "1000 K": 23.9}, "isochoric_specific_heat_at_298_K_J_per_g_K": 0.657, "mean_on_site_force_constant_N_per_m": {"Fe": 134, "S": 671, "O": 274}, "rms_displacement_along_one_axis_at_298_K_Å": {"Fe": 0.093, "S": 0.084, "O": 0.103}, "rms_displacement_along_one_axis_at_0_K_Å": {"Fe": 0.046, "S": 0.045, "O": 0.061}, "rms_displacement_by_axis_at_298_K_Å": {"Fe": {"c": 0.094, "perpendicular to c": 0.092}, "S": {"c": 0.088, "perpendicular to c": 0.082}, "O": {"c": 0.105, "perpendicular to c": 0.102}}}, "ground_state": {"method": "r²SCAN+U", "program": "dft", "energy_above_hull_meV_per_atom": 83, "magnetic_order": "antiferromagnetic"}, "notes_on_the_results": {"notes": ["The zone's boundary is listed only where a wave doubles the cell. The softest mode there has 43% of its kinetic energy on Fe, 35% on O and 23% on S. O moves furthest.", "The forces are those of its calculated antiferromagnetic order at 0 K.", "The remaining notes are on the crystal's structure and ground state.", "One compound that might be among its lowest competing phases, Fe₇S₈ (from the Materials Project, space group P3_121, with 45 atoms in its primitive cell), went uncalculated, so the energy above the hull may be too low."]}, "run_times": {"this_property": ["r²SCAN+U single point, 138 runs (spin-polarised): from 44 s (30 atoms, 4×4×4 k-mesh) to 5.5 min (60 atoms, 32 k-points) on 16 vCPUs (AMD EPYC), summing to 7.3 h.", "PBEsol+U single point, 2 runs (30 atoms, 3×3×3 k-mesh, spin-polarised): 23 to 33 s each on 4 vCPUs (AMD EPYC).", "PBEsol+U single point (30 atoms, 5×5×5 k-mesh, spin-polarised): 40 s on 16 vCPUs (AMD EPYC).", "PBEsol+U search for the lowest filling of the orbitals (30 atoms, 2×2×2 k-mesh, spin-polarised, light settings): 65 s on 4 vCPUs (AMD EPYC).", "PBEsol+U relaxation (30 atoms, 3×3×3 k-mesh, spin-polarised, 7 steps): 31 s on 16 vCPUs (AMD EPYC).", "PBEsol+U single point with band energies, 2 runs (30 atoms, 5×5×5 k-mesh, spin-polarised): 44 s (bands at 48 k-points) and 45 s (bands at 57 k-points) on 16 vCPUs (AMD EPYC).", "PBEsol+U DFPT permittivity and Born charges with their ground state (30 atoms, 3×3×3 k-mesh, spin-polarised): 5.6 min on 16 vCPUs (AMD EPYC).", "phonopy, phonon spectrum and thermal properties from given force constants (30 atoms): 10 s on 4 vCPUs (AMD EPYC).", "phonopy, phonon density of states from given force constants (30 atoms): 5 s on 4 vCPUs (AMD EPYC).", "phonopy, phonon dispersion from given force constants (30 atoms): 2 s on 4 vCPUs (AMD EPYC).", "Together these used 119 vCPU-hours."]}}